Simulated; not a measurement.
{"formula": "(NH4)6Sb4(SO4)3F12", "space_group": "P3", "property": "the electronic and static permittivities, Born charges and optical vibrations at Γ", "method": {"name": "the dielectric response, starting from the crystal as relaxed in PBEsol", "program": "our DFT code", "run_in": "PBEsol", "as_run": ["Our DFT code calculated the response to a field and the vibrations at Γ by perturbation theory in PBEsol, for the relaxed crystal."], "by_quantity": ["birefringence: PBEsol, of the electrons alone, at long wavelengths; in size", "refractive index: PBEsol, of the electrons alone, at long wavelengths"], "in_general": "Perturbation theory gives the electronic permittivity and, except in most magnets, the Born charges. Where it can't take the ground state's functional, another stands in. Harmonic vibrations give the ions' part. Against measurements, r²SCAN's electronic permittivity was typically 5% off (HSE06's 2%), at worst 31% high or 66% low, and the top frequency 3%. Across 120 crystals, r²SCAN's static permittivity was typically 4% off below 20, and 21% above. Our DFT code gives the electrons' response and force constants. A repeat uses VASP. Our own scripts take slopes where runs give only forces or Berry phases, impose symmetry and sum rules, find the modes, and apply Gonze and Lee's formulas."}, "notes": ["Our DFT code calculated the response to a field and the vibrations at Γ by perturbation theory in PBEsol, for the relaxed crystal."], "values": {"electronic_permittivity": 2.64, "static_permittivity": 9.9, "refractive_index": 1.625, "birefringence": 0.021, "lowest_optical_vibration_at_Γ_in_cm⁻¹": 21, "highest_vibration_at_Γ_without_the_longitudinal_shift_in_cm⁻¹": 3324, "highest_vibration_at_Γ_with_the_longitudinal_shift_in_cm⁻¹": 3324}, "structure": {"cell": {"a": 17.199, "c": 7.48}, "sites": [["N", "3d", 0.0316, 0.2798, 0], ["N", "3d", 0.0659, 0.482, 0.6815], ["N", "3d", 0.1161, 0.736, 0.466], ["N", "3d", 0.263, 0.2243, 0.7896], ["N", "3d", 0.39, 0.1116, 0.3568], ["N", "3d", 0.45, 0.3913, 0.1566], ["H", "3d", 0.0075, 0.5631, 0.1648], ["H", "3d", 0.0409, 0.2548, 0.1196], ["H", "3d", 0.0213, 0.7947, 0.7594], ["H", "3d", 0.0589, 0.2614, 0.8942], ["H", "3d", 0.0637, 0.4792, 0.5413], ["H", "3d", 0.0677, 0.671, 0.4984], ["H", "3d", 0.0777, 0.5435, 0.7306], ["H", "3d", 0.0646, 0.3499, 0.0103], ["H", "3d", 0.1164, 0.4701, 0.7242], ["H", "3d", 0.0835, 0.7735, 0.4534], ["H", "3d", 0.1457, 0.7382, 0.344], ["H", "3d", 0.164, 0.7624, 0.5674], ["H", "3d", 0.2548, 0.1633, 0.7452], ["H", "3d", 0.273, 0.23, 0.9283], ["H", "3d", 0.2905, 0.0363, 0.9776], ["H", "3d", 0.3183, 0.2756, 0.7225], ["H", "3d", 0.3319, 0.1106, 0.3151], ["H", "3d", 0.3904, 0.054, 0.3145], ["H", "3d", 0.3895, 0.3309, 0.1711], ["H", "3d", 0.3931, 0.1143, 0.4955], ["H", "3d", 0.4465, 0.1671, 0.3066], ["H", "3d", 0.4263, -0.0044, 0.7268], ["H", "3d", 0.4946, 0.398, 0.2583], ["H", "3d", 0.4789, 0.3944, 0.033], ["Sb", "1a", 0, 0, -0.0102], ["Sb", "1b", "1/3", "2/3", 0.4776], ["Sb", "1c", "2/3", "1/3", 0.3848], ["Sb", "3d", 0.0204, 0.1546, 0.5147], ["Sb", "3d", 0.2149, 0.7146, 0.9553], ["Sb", "3d", 0.5003, 0.1923, 0.8803], ["S", "3d", 0.1303, 0.511, 0.2163], ["S", "3d", 0.1962, 0.1675, 0.2486], ["S", "3d", 0.4945, 0.3529, 0.6122], ["O", "3d", 0.0114, 0.8179, 0.4327], ["O", "3d", 0.0294, 0.8842, 0.1387], ["O", "3d", 0.0507, 0.4473, 0.3204], ["O", "3d", 0.13, 0.4726, 0.0358], ["O", "3d", 0.1273, 0.5962, 0.1921], ["O", "3d", 0.2082, 0.0868, 0.2667], ["O", "3d", 0.2148, 0.5301, 0.3086], ["O", "3d", 0.2776, 0.2417, 0.1666], ["O", "3d", 0.4109, 0.3553, 0.5801], ["O", "3d", 0.4745, 0.2574, 0.6164], ["O", "3d", 0.5336, 0.3949, 0.7903], ["O", "3d", 0.5606, 0.4012, 0.4662], ["F", "3d", 0.0637, 0.2651, 0.3761], ["F", "3d", 0.0956, 0.6411, 0.8421], ["F", "3d", 0.103, 0.0339, 0.822], ["F", "3d", 0.1051, 0.2348, 0.7075], ["F", "3d", 0.1571, 0.7661, 0.0965], ["F", "3d", 0.1978, 0.4309, 0.7589], ["F", "3d", 0.2332, 0.6461, 0.6443], ["F", "3d", 0.2489, 0.0664, 0.6286], ["F", "3d", 0.3845, 0.1754, 0.9721], ["F", "3d", 0.4239, 0.0931, 0.7157], ["F", "3d", 0.4746, 0.0926, 0.0455], ["F", "3d", 0.5617, 0.2689, 0.2229]], "relaxed_in": "PBEsol", "starting_structure": "one from the Crystallography Open Database (Waskowska and Lis, Acta Crystallographica C (39,1983-), 1988), to which we added H by geometry, and in which we moved one misplaced Sb site"}, "notes_on_the_results": {"notes": ["Electronic permittivity ε∞, with the ions held: 2.62 in the plane of a and b and 2.69 along c, with a mean of 2.64. Well below the gap and above the vibrations, the mean gives a refractive index of 1.625, and the birefringence is 0.021, with the higher index for a field along c.", "Born charges in e, as means over directions, with their range over an element's sites: N −0.77 to −0.66, H +0.43 to +0.63, Sb +3.50 to +3.74, S +3.59 to +3.61, O −1.69 to −1.58, F −1.23 to −1.04.", "Static permittivity, with the ions free and the cell held: 10.1 in the plane of a and b and 9.62 along c, with a mean of 9.91. Of the 7.27 that the ions add to the mean, 0.41 comes from the vibration at 104 cm⁻¹ (kinetic energy 54% O, 17% N and 12% F). The lowest vibration that adds 0.1 or more is at 21 cm⁻¹ (32% Sb, 32% F and 25% O), and adds 0.40. The polar vibrations' mean frequency, weighted by what each adds and taken over inverse squares, is 68 cm⁻¹.", "Optical vibrations at Γ, without the longitudinal shift, run from 21 to 3324 cm⁻¹, and number 546. The lowest one's kinetic energy is 32% Sb, 32% F and 25% O, and the highest one's 92% H. With the field that a long polar wave brings, the highest frequency in any direction is 3324 cm⁻¹."]}, "run_times": {"this_calculation": ["Our DFT code, PBEsol DFPT Γ-point phonons, permittivity and Born charges with their ground state (183 atoms, 9 k-points, further k-points of its own for the field's response): 76 min on 32 vCPUs (Intel Xeon)."]}}